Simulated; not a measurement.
{"formula": "BiIn2GaS6", "space_group": "P2_1/m", "property": "refractive index and optical absorption", "method": {"name": "r²SCAN with spin–orbit coupling, by independent particles, with the shift that would give HSE06's gap without the coupling, and without excitons, local fields or phonons", "program": "dft", "known_error": "In our tests it missed 15 measured gaps of compounds of Tl, Pb or Bi by 0.4 eV on average, mostly too low, and eight refractive indices were 4% too high."}, "notes": ["Each transition is smeared by 0.1 eV, which limits how well an onset is placed.", "Local fields would lower the index and the absorption most for light polarised perpendicular to its layers. In our tests on four layered semiconductors, that index less the one within the layers was 0.2 to 0.6 too high, so a large birefringence may be half the real one, and a small one many times too small or of the wrong sign.", "The remaining notes are on the crystal's structure and ground state.", "Without spin–orbit coupling, the gap in r²SCAN+rVV10 of a compound of Pb, Bi or Po can be far wider than the real one, as it is in PbTe and Bi₂Te₃.", "With spin–orbit coupling a gap in r²SCAN+rVV10 is usually too narrow, so it needn't be nearer the real one than the gap without."], "structure": {"cell": {"a": 11.186, "b": 3.8, "c": 12.283, "beta": 116.81}, "sites": [["Bi", "2e", 0.0936, 0.25, 0.388], ["In", "2e", 0.2401, 0.25, 0.7764], ["In", "2e", 0.4498, 0.25, 0.3563], ["Ga", "2e", 0.6666, 0.25, 0.9058], ["S", "2e", 0.0109, 0.25, 0.7803], ["S", "2e", 0.2381, 0.25, 0.1309], ["S", "2e", 0.4584, 0.25, 0.7336], ["S", "2e", 0.6418, 0.25, 0.0769], ["S", "2e", 0.656, 0.25, 0.5688], ["S", "2e", 0.8593, 0.25, 0.396]], "relaxed_in": "r²SCAN+rVV10", "starting_structure": "a calculated one from the Materials Project"}, "values": {"refractive_index_at_long_wavelengths": 2.73, "electronic_permittivity": 7.48, "refractive_index_at_589_nm": 3.03, "refractive_index_at_589_nm_by_polarisation": {"at 4° from c": 2.97, "nearly perpendicular to the bc plane": 3.02, "along b": 3.12}, "birefringence_at_long_wavelengths": 0.099, "birefringence_at_589_nm": 0.148, "abbe_number": null, "onset_of_direct_absorption_at_1_per_μm_eV": 2.48, "onset_above_band_gap_eV": 0.09, "onset_of_direct_absorption_at_10_per_μm_eV": 2.79, "direct_absorption_at_589_nm_per_μm": 0, "efficiency_of_an_ideal_solar_cell_0.5_μm_thick_by_direct_absorption_percent": 11.9}, "ground_state": {"method": "r²SCAN+rVV10", "program": "dft", "energy_above_hull_meV_per_atom": 0, "magnetic_order": "none"}, "notes_on_the_results": {"notes": ["Every transition is moved up by 0.48 eV, which without the coupling would make the least direct gap 2.76 eV, as in HSE06. The coupling narrows r²SCAN's least direct gap by 0.28 eV, to 2.00 eV, which the shift makes 2.48 eV. It narrows r²SCAN's band gap by 0.32 eV, and the same change turns the 2.72 eV in HSE06 into 2.39 eV.", "The polarisations' onsets lie close together: their spread, from where one reaches 1 per μm to where all do, is 0.03 eV.", "Up to 9 eV, the mean ε₂, smoothed, has a peak of 10 at 5.3 eV.", "The mean index rises by 0.4137 from 656 to 486 nm, for an Abbe number of 4.9, which doesn't count, since the crystal absorbs at or near those wavelengths.", "Sunlight (AM1.5G) offers 7.6 mA/cm² above the band gap of 2.39 eV, of which a film 500 nm thick on a mirror, with no reflection at its front, absorbs 6.2 by direct transitions. With only the radiative loss of a perfect absorber with that gap, a film's efficiency would be 11.9%.", "Without the coupling, by the same functional and shift, absorption would reach 1 per μm at 2.94 eV, which is 0.22 eV above its band gap of 2.72 eV; the spread between polarisations would be 0.13 eV; the index at 589 nm would be 2.92; the Abbe number would be 8.9; a film's efficiency would be 5.4%."]}, "run_times": {"this_property": ["r²SCAN single point, 2 runs (20 atoms): 8 s (24 k-points) and 22 s (84 k-points) on 4 vCPUs (AMD EPYC 9R45).", "r²SCAN single point with band energies, 4 runs (20 atoms, 24 k-points): from 17 s (bands at 45 k-points) to 27 s (bands at 57 k-points) on 4 vCPUs, summing to 85 s.", "HSE06 single point with band energies (20 atoms, 20 k-points, bands at 5 k-points): 24 s on 32 vCPUs (AMD EPYC).", "r²SCAN+SOC single point with band energies (20 atoms, 24 k-points, with a search for the band edges over many further k-points): 24 s on 16 vCPUs (AMD EPYC).", "r²SCAN+SOC single point with independent-particle optics (20 atoms, 70 k-points, 560-point k-mesh for the optics, 174 empty bands): 47 min on 32 vCPUs (AMD EPYC).", "r²SCAN single point with independent-particle optics (20 atoms, 70 k-points, 560-point k-mesh for the optics, 87 empty bands): 3.1 min on 16 vCPUs (AMD EPYC).", "r²SCAN single point with independent-particle optics (20 atoms, 40 k-points, 87 empty bands): 32 min on 4 vCPUs (Intel Xeon).", "Together these used 29 vCPU-hours."]}}